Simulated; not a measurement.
{"formula": "Na2InPaTe4", "space_group": "P2/m", "property": "band gap", "method": {"name": "HSE06, without phonons or spin–orbit coupling", "program": "dft", "known_error": "In our tests HSE06 left no gap in two magnets that are measured to have one of about 1 eV or more."}, "notes": ["The calculation keeps the crystal's symmetry, so it could miss a gap that needs orbitals or charges to order, or atoms to pair.", "The remaining notes are on the crystal's structure and ground state.", "Few compounds of Pa have been made, so a missing competing phase is likelier than usual.", "A partly filled 5f shell has several states in r²SCAN, and a calculation can end in one that is up to 0.1 eV per atom above the lowest, with another gap and another ranking of the magnetic orders. In our tests, r²SCAN's volumes for metals with moments on uranium, plutonium or americium ran from 6% too small to 15% too large.", "The ground state's moments on protactinium are the spins alone, without the orbital moments that spin–orbit coupling brings. The real moments on protactinium, and their order, may be quite different, and in many such metals they vanish.", "DFT can miss strong correlation in the 5f bands of protactinium, so the real states at the Fermi level may be quite different.", "r²SCAN+rVV10 can give a metal moments that are too large, or that the real one lacks, and can choose the wrong order."], "caution": "Some of these results are doubtful; see the notes after them.", "values": {"band_gap_eV": 0.0}, "structure": {"cell": {"a": 7.7, "b": 4.367, "c": 7.921, "beta": 108.48}, "sites": [["Na", "1a", 0, 0, 0], ["Na", "1f", 0, 0.5, 0.5], ["In", "1e", 0.5, 0.5, 0], ["Pa", "1g", 0.5, 0, 0.5], ["Te", "2m", 0.2682, 0, 0.7475], ["Te", "2n", 0.2625, 0.5, 0.258]], "relaxed_in": "r²SCAN+rVV10", "starting_structure": "a calculated one from the Alexandria database"}, "ground_state": {"method": "r²SCAN+rVV10", "program": "dft", "energy_above_hull_meV_per_atom": 64, "band_gap_eV": 0.0, "band_gap_with_spin_orbit_eV": 0.0, "magnetic_order": "antiferromagnetic", "kind_of_order_is_decided_in_this_method": false}, "notes_on_the_results": {"notes": ["HSE06's state is the lower of two that were found with the d or f orbitals filled differently, by 11 meV per atom.", "The remaining notes are on the crystal's structure and ground state.", "The magnetic order is undecided, since the lowest states are too close to rank with confidence."]}, "run_times": {"this_property": ["HSE06 single point with band energies, 2 runs (16 atoms, 32 k-points, bands at 8 k-points, spin-polarised): 20 min each on 32 vCPUs.", "PBEsol+U single point, 4 runs (16 atoms, 6 k-points, spin-polarised): 19 s to 3.8 min each on 4 vCPUs (Intel Xeon), summing to 6.2 min.", "PBEsol+U search for the lowest filling of the orbitals (16 atoms, 6 k-points, spin-polarised, light settings): 10 min on 4 vCPUs (Intel Xeon).", "Together these used 22 vCPU-hours."]}}